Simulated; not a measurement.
{"formula": "Ca(OH)2", "space_group": "P-3m1", "property": "the optical frequencies, with the atoms that move in each", "method": {"name": "lattice dynamics at Γ, starting from the crystal as relaxed in vdW-DF3-opt2", "program": "VASP 6.6.1", "run_in": "vdW-DF3-opt2", "as_run": ["VASP calculated the vibrations at Γ from displacements in vdW-DF3-opt2, for the relaxed crystal."], "in_general": "The harmonic frequencies at the zone centre of the primitive cell are calculated in the ground state's own method and magnetic order, for a metal or an insulator. They leave out the longitudinal shift, anharmonicity and the rest of the zone, so they can't show that a crystal is stable. Against 15 or more crystals' measurements, r²SCAN's and HSE06's highest frequency was typically 2 or 3% off, more if soft. Our DFT code gives the force constants, or VASP the forces on displaced atoms, from which our own scripts take them. The scripts impose the crystal's symmetry and the acoustic sum rule, and find the modes."}, "notes": ["VASP calculated the vibrations at Γ from displacements in vdW-DF3-opt2, for the relaxed crystal."], "values": {"lowest_optical_vibration_at_Γ_in_cm⁻¹": 252, "highest_vibration_at_Γ_without_the_longitudinal_shift_in_cm⁻¹": 3625}, "structure": {"cell": {"a": 3.572, "c": 4.795}, "sites": [["Ca", "1a", 0, 0, 0], ["O", "2d", "1/3", "2/3", 0.239], ["H", "2d", "1/3", "2/3", 0.4422]], "relaxed_in": "vdW-DF3-opt2", "starting_structure": "a measured one from the Crystallography Open Database"}, "notes_on_the_results": {"notes": ["Optical vibrations at Γ in cm⁻¹, each with the element that has the largest share of its kinetic energy: 252 (×2, 99% O), 270 (×2, 52% O), 324 (×2, 79% H), 346 (51% O), 371 (94% O), 705 (×2, 99% H), 3603 (94% H), 3625 (94% H). In a polar crystal these are the transverse frequencies.", "Each element's frequency in cm⁻¹, if one of its atoms moved in every primitive cell, all in step, with the other atoms held, as a root mean square over sites and directions: Ca 210, O 566 and H 2074. That leaves out the forces between an atom and its own copies, the nearest 3.6 Å away, so an atom that moved alone could be far faster. The root mean square of all the frequencies at Γ, with the three acoustic ones as zero, is 1363 cm⁻¹."]}, "run_times": {"this_calculation": ["VASP, vdW-DF3-opt2 forces in one displaced cell for Γ phonons, 5 runs (5 atoms, 240 k-points): 29 to 38 s each on 16 vCPUs, summing to 2.7 min."]}}